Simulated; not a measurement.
{"series": "Crystals in Pnma with 4 Al, 4 Y and 4 X in the primitive cell: Hall coefficients", "what_changes": "the element X, and at times its site or the structure's type", "about": "These values are gathered from the members' own records, and the series may have further members that aren't given here. A pair of members is compared in the methods that have both. The methods disagree on it if two put it in opposite orders, each by more than any stated margin, and it's otherwise too close to tell if one is within that margin. Signs are counted likewise. A percentage is null where the mean size is within the margin. Agreement between methods doesn't show that they're right.", "quantities": [{"quantity": "the mean weak-field Hall coefficient at 295 K, for equal mean free paths, in 1e-10 m³/C", "methods_and_checks": ["Plane-wave PAW DFT, on perfect crystals at zero pressure, some of which may really be disordered, or stable only at another pressure or temperature. The main method is r²SCAN. Every method takes the main one's 0 K lattice. The transport is semiclassical, and the scattering isn't calculated: all states are assumed to have equal paths. The mean is a third of the Hall tensor's trace, and is negative for electrons. Our Hall coefficients missed their lab check, which was fixed beforehand for equal paths. In 15 nonmagnetic compounds at room temperature, two of them silicides and none an aluminide, the main method's differed from the measured ones by a median 59%, with one sign wrong, and 5 of 14 elements' signs were wrong too. For equal times the compounds' differed by 57%, with no sign wrong. With the phonons' own scattering they differed by 39%, with no sign wrong, in the 14 that gave a value. Most of the measurements are of films or were read off figures, and three doubtful ones were left out. Other studies of three of our worst misses, which we looked for only afterwards, differ from those used by up to tenfold and lie nearer to ours, so these figures may overstate our errors up to twofold."], "members": [{"member": "YPdAl (Pnma)", "note": "In HSE06 the program warned of a possible lower state, with a gap or unpaired spins, though true metals can get that warning too. None was searched for. For a field along at least one axis, the Hall coefficient's sign depends on the scattering. In r²SCAN its bands' parts of the mean Hall coefficient for equal paths nearly cancel, so unequal scattering could change even its sign.", "r²SCAN": -1.55, "PBEsol": -1.05, "LAK": -1.72, "HSE06": -1.66, "r²SCAN with spin–orbit coupling": -1.61}, {"member": "YPtAl (Pnma)", "note": "In HSE06 the program warned of a possible lower state, with a gap or unpaired spins, though true metals can get that warning too. None was searched for. The mean Hall coefficient's sign depends on the scattering: r²SCAN's for equal paths is the opposite of that for equal times, and so may be wrong. In r²SCAN its bands' parts of the mean Hall coefficient for equal paths nearly cancel, so unequal scattering could change even its sign.", "r²SCAN": -0.987, "PBEsol": -0.321, "LAK": -1.06, "HSE06": -0.892, "r²SCAN with spin–orbit coupling": -0.173}, {"member": "YAuAl (Pnma)", "note": "In HSE06 the program warned of a possible lower state, with a gap or unpaired spins, though true metals can get that warning too. None was searched for. For a field along at least one axis, the Hall coefficient's sign depends on the scattering. In r²SCAN its ρλ differs 2.5-fold between directions, so a polycrystal's Hall coefficient can lie far from this mean.", "r²SCAN": 1.38, "PBEsol": 1.65, "LAK": 1.42, "HSE06": 1.6, "r²SCAN with spin–orbit coupling": 1.68}], "agreement": {"margin": 0.05, "all methods": {"on_each_member's_sign": {"agree": 3, "disagree": 0}, "on_each_pair's_order": {"agree": 3, "disagree": 0}}, "PBEsol against r²SCAN": {"on_each_member's_sign": {"agree": 3, "disagree": 0}, "on_each_pair's_order": {"agree": 3, "disagree": 0}, "mean_difference": 0.479, "mean_absolute_difference_as_percent_of_the_mean_size": 36.7, "mean_absolute_difference_in_changes_between_members_as_percent_of_their_mean_size": 13.5}, "LAK against r²SCAN": {"on_each_member's_sign": {"agree": 3, "disagree": 0}, "on_each_pair's_order": {"agree": 3, "disagree": 0}, "mean_difference": -0.0677, "mean_absolute_difference_as_percent_of_the_mean_size": 7.2, "mean_absolute_difference_in_changes_between_members_as_percent_of_their_mean_size": 7.2}, "HSE06 against r²SCAN": {"on_each_member's_sign": {"agree": 3, "disagree": 0}, "on_each_pair's_order": {"agree": 3, "disagree": 0}, "mean_difference": 0.0683, "mean_absolute_difference_as_percent_of_the_mean_size": 10.9, "mean_absolute_difference_in_changes_between_members_as_percent_of_their_mean_size": 11.3}, "r²SCAN with spin–orbit coupling against r²SCAN": {"on_each_member's_sign": {"agree": 3, "disagree": 0}, "on_each_pair's_order": {"agree": 3, "disagree": 0}, "mean_difference": 0.351, "mean_absolute_difference_as_percent_of_the_mean_size": 30.0, "mean_absolute_difference_in_changes_between_members_as_percent_of_their_mean_size": 29.8}}}, {"quantity": "the mean weak-field Hall coefficient at 295 K, for equal relaxation times, in 1e-10 m³/C", "methods_and_checks": ["Plane-wave PAW DFT, on perfect crystals at zero pressure, some of which may really be disordered, or stable only at another pressure or temperature. The main method is r²SCAN. Every method takes the main one's 0 K lattice. The transport is semiclassical, and the scattering isn't calculated: all states are assumed to have equal times. The mean is a third of the Hall tensor's trace, and is negative for electrons. Our Hall coefficients missed their lab check, which was fixed beforehand for equal paths. In 15 nonmagnetic compounds at room temperature, two of them silicides and none an aluminide, the main method's differed from the measured ones by a median 59%, with one sign wrong, and 5 of 14 elements' signs were wrong too. For equal times the compounds' differed by 57%, with no sign wrong. With the phonons' own scattering they differed by 39%, with no sign wrong, in the 14 that gave a value. Most of the measurements are of films or were read off figures, and three doubtful ones were left out. Other studies of three of our worst misses, which we looked for only afterwards, differ from those used by up to tenfold and lie nearer to ours, so these figures may overstate our errors up to twofold."], "members": [{"member": "YPdAl (Pnma)", "note": "In HSE06 the program warned of a possible lower state, with a gap or unpaired spins, though true metals can get that warning too. None was searched for. For a field along at least one axis, the Hall coefficient's sign depends on the scattering. In r²SCAN its bands' parts of the mean Hall coefficient for equal paths nearly cancel, so unequal scattering could change even its sign.", "r²SCAN": -0.875, "PBEsol": 0.526, "LAK": -1.33, "HSE06": -1.05, "r²SCAN with spin–orbit coupling": -1.11}, {"member": "YPtAl (Pnma)", "note": "In HSE06 the program warned of a possible lower state, with a gap or unpaired spins, though true metals can get that warning too. None was searched for. The mean Hall coefficient's sign depends on the scattering: r²SCAN's for equal paths is the opposite of that for equal times, and so may be wrong. In r²SCAN its bands' parts of the mean Hall coefficient for equal paths nearly cancel, so unequal scattering could change even its sign.", "r²SCAN": 1.84, "PBEsol": 2.93, "LAK": 1.27, "HSE06": 2.48, "r²SCAN with spin–orbit coupling": 2.81}, {"member": "YAuAl (Pnma)", "note": "In HSE06 the program warned of a possible lower state, with a gap or unpaired spins, though true metals can get that warning too. None was searched for. For a field along at least one axis, the Hall coefficient's sign depends on the scattering. In r²SCAN its ρλ differs 2.5-fold between directions, so a polycrystal's Hall coefficient can lie far from this mean.", "r²SCAN": 3.81, "PBEsol": 4.22, "LAK": 3.8, "HSE06": 3.42, "r²SCAN with spin–orbit coupling": 4.02}], "agreement": {"margin": 0.05, "all methods": {"on_each_member's_sign": {"agree": 2, "disagree": 1}, "on_each_pair's_order": {"agree": 3, "disagree": 0}}, "PBEsol against r²SCAN": {"on_each_member's_sign": {"agree": 2, "disagree": 1}, "on_each_pair's_order": {"agree": 3, "disagree": 0}, "mean_difference": 0.967, "mean_absolute_difference_as_percent_of_the_mean_size": 44.5, "mean_absolute_difference_in_changes_between_members_as_percent_of_their_mean_size": 21.2}, "LAK against r²SCAN": {"on_each_member's_sign": {"agree": 3, "disagree": 0}, "on_each_pair's_order": {"agree": 3, "disagree": 0}, "mean_difference": -0.345, "mean_absolute_difference_as_percent_of_the_mean_size": 15.9, "mean_absolute_difference_in_changes_between_members_as_percent_of_their_mean_size": 12.0}, "HSE06 against r²SCAN": {"on_each_member's_sign": {"agree": 3, "disagree": 0}, "on_each_pair's_order": {"agree": 3, "disagree": 0}, "mean_difference": 0.025, "mean_absolute_difference_as_percent_of_the_mean_size": 18.5, "mean_absolute_difference_in_changes_between_members_as_percent_of_their_mean_size": 22.0}, "r²SCAN with spin–orbit coupling against r²SCAN": {"on_each_member's_sign": {"agree": 3, "disagree": 0}, "on_each_pair's_order": {"agree": 3, "disagree": 0}, "mean_difference": 0.315, "mean_absolute_difference_as_percent_of_the_mean_size": 21.7, "mean_absolute_difference_in_changes_between_members_as_percent_of_their_mean_size": 25.7}}}, {"quantity": "the transverse magnetoresistance at 295 K, in 10 T and for a path of 10 nm, in %", "methods_and_checks": ["Plane-wave PAW DFT, on perfect crystals at zero pressure, some of which may really be disordered, or stable only at another pressure or temperature. The main method is r²SCAN. Every method takes the main one's 0 K lattice. The transport is semiclassical, and the scattering isn't calculated: all states are assumed to have equal paths. It's a mean over three axes at right angles, and has no lab check."], "members": [{"member": "YPdAl (Pnma)", "note": "In HSE06 the program warned of a possible lower state, with a gap or unpaired spins, though true metals can get that warning too. None was searched for.", "r²SCAN": 2.1, "PBEsol": 2.2, "LAK": 2.0, "HSE06": 2.1, "r²SCAN with spin–orbit coupling": 3.0}, {"member": "YPtAl (Pnma)", "note": "In HSE06 the program warned of a possible lower state, with a gap or unpaired spins, though true metals can get that warning too. None was searched for.", "r²SCAN": 2.1, "PBEsol": 2.2, "LAK": 2.0, "HSE06": 2.2, "r²SCAN with spin–orbit coupling": 2.3}, {"member": "YAuAl (Pnma)", "note": "In HSE06 the program warned of a possible lower state, with a gap or unpaired spins, though true metals can get that warning too. None was searched for.", "r²SCAN": 2.3, "PBEsol": 2.4, "LAK": 2.3, "HSE06": 2.2, "r²SCAN with spin–orbit coupling": 2.8}], "agreement": {"margin": 0.01, "all methods": {"on_each_member's_sign": {"agree": 3, "disagree": 0}, "on_each_pair's_order": {"agree": 0, "disagree": 2, "too_close_to_tell": 1}}, "PBEsol against r²SCAN": {"on_each_member's_sign": {"agree": 3, "disagree": 0}, "on_each_pair's_order": {"agree": 2, "disagree": 0, "too_close_to_tell": 1}, "mean_difference": 0.1, "mean_absolute_difference_as_percent_of_the_mean_size": 4.6, "mean_absolute_difference_in_changes_between_members_as_percent_of_their_mean_size": 0.0}, "LAK against r²SCAN": {"on_each_member's_sign": {"agree": 3, "disagree": 0}, "on_each_pair's_order": {"agree": 2, "disagree": 0, "too_close_to_tell": 1}, "mean_difference": -0.0667, "mean_absolute_difference_as_percent_of_the_mean_size": 3.1, "mean_absolute_difference_in_changes_between_members_as_percent_of_their_mean_size": 50.0}, "HSE06 against r²SCAN": {"on_each_member's_sign": {"agree": 3, "disagree": 0}, "on_each_pair's_order": {"agree": 1, "disagree": 0, "too_close_to_tell": 2}, "mean_difference": 0.0, "mean_absolute_difference_as_percent_of_the_mean_size": 3.1, "mean_absolute_difference_in_changes_between_members_as_percent_of_their_mean_size": 100.0}, "r²SCAN with spin–orbit coupling against r²SCAN": {"on_each_member's_sign": {"agree": 3, "disagree": 0}, "on_each_pair's_order": {"agree": 1, "disagree": 1, "too_close_to_tell": 1}, "mean_difference": 0.533, "mean_absolute_difference_as_percent_of_the_mean_size": 24.6, "mean_absolute_difference_in_changes_between_members_as_percent_of_their_mean_size": 350.0}}}]}